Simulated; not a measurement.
{"formula": "Ba4Cu2O7", "space_group": "P2_1/c", "property": "refractive index and optical absorption", "method": {"name": "r²SCAN by independent particles, moved to HSE06's gap, without excitons, local fields, phonons or spin–orbit coupling", "program": "dft"}, "notes": ["The onsets share the error of HSE06's gap. In our one test on a compound with trivalent Cu, Ag or Au, the mixed-valent AgO, HSE06's gap was a few tenths of an eV narrower than the measured one, though it often overstates other metals' gaps between d levels.", "Coordinates of k are in the reciprocal axes of the conventional cell.", "The remaining notes are on the crystal's structure and ground state.", "In our tests on oxides and fluorides of Cu or Ag that is beyond divalent, the gap in r²SCAN was typically 45 to 65% narrower than HSE06's, which may itself be too wide."], "caution": "Some of these results are doubtful; see the notes after them.", "structure": {"cell": {"a": 7.016, "b": 5.73, "c": 11.353, "beta": 113.91}, "sites": [["Ba", "4e", 0.2869, 0.2407, 0.9387], ["Ba", "4e", 0.2871, 0.7361, 0.7051], ["Cu", "4e", 0.0002, 0.7451, 0.3838], ["O", "2a", 0, 0, 0], ["O", "4e", -0.0001, 0.0201, 0.7232], ["O", "4e", 0.2938, 0.2399, 0.6851], ["O", "4e", 0.2943, 0.743, 0.9616]], "relaxed_in": "r²SCAN", "starting_structure": "a guess, made by putting other elements into another crystal's structure, and relaxing or resizing it with learned potentials"}, "values": {"refractive_index_at_long_wavelengths": 2.4, "electronic_permittivity": 5.74, "refractive_index_at_589_nm": 2.92, "refractive_index_at_589_nm_by_polarisation": {"nearly perpendicular to the bc plane": 2.87, "at 3° from c": 2.89, "along b": 2.99}, "birefringence_at_long_wavelengths": 0.061, "birefringence_at_589_nm": 0.124, "abbe_number": null, "onset_of_direct_absorption_at_1_per_μm_eV": 2.19, "onset_above_band_gap_eV": 0.03, "onset_of_direct_absorption_at_10_per_μm_eV": 2.47, "direct_absorption_at_589_nm_per_μm": 0, "efficiency_of_an_ideal_solar_cell_0.5_μm_thick_by_direct_absorption_percent": 17.8}, "ground_state": {"method": "r²SCAN", "program": "dft", "energy_above_hull_meV_per_atom": 0, "magnetic_order": "none"}, "notes_on_the_results": {"notes": ["The shift to HSE06's gap, of 1.11 eV, is probably set by d or f levels. It would then be false for the other transitions, and this spectrum far from the real one.", "Every transition is moved up by 1.11 eV, which makes the least direct gap 2.19 eV, as in HSE06. The band gap in HSE06 is 2.16 eV, and without phonons nothing is absorbed between the two.", "The transition across r²SCAN's least direct gap, at a point near k = (0.07, 0.37, −0.35), is weak: its Kane energy 2|p|²/m is 0.03 eV, as a mean over polarisations. The first transition at that point whose mean Kane energy is 1 eV or more lies 3.02 eV higher.", "Some polarisation reaches 1 per μm at 2.19 eV, and at 2.41 eV all of them do, a spread of 0.21 eV. The first polarisation lies perpendicular to the bc plane and the last at 12° from c, 78° apart.", "Up to 9 eV, the mean ε₂, smoothed, has peaks of 11 at 2.7 eV and 4.5 at 5.2 eV.", "The mean index rises by 1.3168 from 656 to 486 nm, for an Abbe number of 1.5, which doesn't count, since the crystal absorbs at or near those wavelengths.", "Sunlight (AM1.5G) offers 11.3 mA/cm² above the band gap of 2.16 eV, of which a film 500 nm thick on a mirror, with no reflection at its front, absorbs 10.4. With only the radiative loss of a perfect absorber with that gap, a film's efficiency would be 17.8%. That is as uncertain as the absorption near the edge.", "The shift exceeds the gap that it corrects, so the strength of the absorption near the edge is uncertain.", "If this gap lies between the filled and the empty d levels of Cu, HSE06 may overstate it, since in pyrite it sets such levels over 1 eV farther apart than GW does (Zhang and Jiang, 2021, Front. Chem. 9, 747972). The onsets would then be too high, and the index too low.", "In hindsight, the test on AgO probably shows no error of HSE06's."], "on_the_method": {"known_error": "In our test on pyrite, in which so large a shift was set by d levels, this method put the edge of absorption over 1 eV too high."}}, "run_times": {"this_property": ["HSE06 single point with band energies (26 atoms, 36 k-points, bands at 4 k-points): 34 s on 32 vCPUs (AMD EPYC).", "r²SCAN single point with independent-particle optics, 2 runs (26 atoms, 36 k-points): 37 s (1 k-point for the optics, 75 empty bands) and 28 min (126 empty bands) on 4 vCPUs (AMD EPYC).", "Together these used 2.2 vCPU-hours."]}}